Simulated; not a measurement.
{"material": "amorphous Sn₅₆Si₃₀Al₁₄ oxide", "nominal_atomic_percent": {"Al": 4.78, "O": 65.87, "Si": 10.24, "Sn": 19.11}, "how_its_cells_were_made": "The learned potential PET-MAD-S 1.6 cooled 6 melts of about 99 atoms (starting temperature 3600 to 4200 K) at 79 to 93 K/ps, with its pressure corrected to DFT's, to 45% of their starting temperature, and then to 300 K in a few ps. VASP, in r²SCAN+rVV10 without spin, then relaxed each glass's atoms and volume at 0 K. Springs kept the hot anions from pairing. So fast a quench leaves more disorder than a real glass has, and the composition may really crystallise or unmix.", "cell": "Number 5 of 6. One cell's values scatter about the glass's.", "atoms_in_the_cell": {"Al": 6, "O": 67, "Si": 10, "Sn": 19}, "structure": {"method": "A learned potential's quench, last relaxed in r²SCAN+rVV10 by our DFT code.", "cubic_cell_side_angstrom": 10.905, "positions_angstrom": {"Al": [[10.88, 9.87, 10.15], [2.6, 5.47, 9.15], [5.11, 7.53, 3.65], [2.72, 5.31, 3.2], [8.25, 10.24, 3.08], [10.73, 4.95, 1.79]], "O": [[4.68, 3.16, 5.89], [7.58, 1.62, 8.39], [6.55, 3.2, 2.72], [9.66, 3.54, 2.17], [9.7, 0.81, 6.62], [1.13, 2.64, 5.36], [7.71, 9.5, 6.38], [7.78, 7.03, 7.07], [9.55, 8.8, 10.3], [2.51, 1.0, 1.74], [0.22, 1.27, 2.83], [2.76, 0.64, 4.83], [4.39, 2.26, 0.76], [2.79, 8.82, 1.12], [5.02, 10.78, 6.0], [3.16, 4.05, 10.23], [8.22, 0.9, 2.17], [6.67, 2.13, 10.81], [0.26, 10.73, 0.82], [4.13, 6.1, 4.14], [3.33, 3.56, 2.98], [0.84, 5.35, 8.84], [5.45, 10.69, 1.14], [7.72, 5.69, 2.25], [2.5, 1.3, 10.06], [2.96, 6.93, 7.98], [5.18, 5.65, 6.64], [1.45, 9.74, 3.03], [9.0, 0.72, 10.52], [9.82, 7.93, 4.92], [7.17, 3.96, 6.66], [2.82, 9.69, 7.09], [8.25, 5.44, 4.76], [5.06, 0.55, 8.99], [0.77, 2.76, 8.59], [5.04, 1.23, 3.7], [1.9, 7.1, 3.0], [10.69, 5.64, 6.22], [1.58, 4.73, 1.85], [6.58, 7.66, 4.73], [6.67, 10.28, 3.79], [3.91, 8.78, 3.58], [0.73, 10.48, 5.73], [2.7, 4.54, 7.33], [9.5, 10.59, 4.28], [10.26, 6.06, 3.09], [2.32, 1.19, 7.38], [7.23, 6.96, 10.85], [10.2, 5.61, 0.26], [1.86, 5.14, 4.78], [8.5, 8.66, 2.42], [9.04, 5.58, 8.84], [7.01, 1.46, 5.37], [5.35, 3.69, 8.44], [5.62, 7.18, 2.05], [1.87, 7.6, 5.77], [10.5, 8.59, 7.59], [9.2, 2.81, 4.82], [1.38, 8.65, 9.77], [8.85, 3.18, 10.32], [9.68, 3.61, 7.39], [5.68, 4.96, 0.62], [0.45, 0.1, 8.93], [5.47, 8.29, 7.15], [3.88, 9.26, 9.78], [0.45, 2.89, 0.34], [2.99, 6.64, 10.47]], "Si": [[2.82, 8.21, 10.52], [8.01, 1.84, 9.89], [2.19, 0.07, 6.22], [5.52, 4.1, 6.9], [5.98, 0.38, 4.83], [1.48, 1.3, 8.79], [2.58, 8.58, 2.74], [6.52, 6.2, 1.18], [6.86, 8.11, 6.33], [1.2, 0.13, 2.12]], "Sn": [[10.61, 1.31, 4.82], [8.26, 2.19, 6.66], [4.76, 9.98, 7.79], [9.84, 1.73, 1.15], [1.49, 8.22, 7.69], [4.11, 0.24, 10.72], [3.58, 2.36, 4.5], [10.41, 4.15, 9.62], [8.44, 7.12, 3.58], [6.17, 1.44, 1.93], [9.68, 9.66, 6.12], [8.73, 5.38, 6.81], [0.5, 6.7, 4.61], [9.04, 6.99, 10.22], [2.42, 2.98, 0.98], [3.33, 6.07, 6.08], [5.17, 3.55, 10.33], [8.17, 3.91, 3.46], [0.84, 3.97, 6.83]]}}, "density": {"method": "The volume that VASP's r²SCAN+rVV10 gave after the learned potential's quench.", "known_error": "It was 4% from the measured density (root mean square) in 45 oxide glasses and dense films.", "g_per_cm3": 4.83}, "thermal_conductivity": {"method": "Calculated by the harmonic theory of Allen and Feldman, in r²SCAN+rVV10 without spin, by our plane-wave PAW DFT code. That relaxed the cell's atoms again at its volume, to 0.003 eV/Å, and found its force constants by perturbation theory, at 500 eV and Γ. They were interpolated to 4×4×4 wavevectors, with the long-ranged forces of the Born charges. A mode's diffusivity sums its couplings to the others by the heat flux, and we gave that sum's delta function a Gaussian's standard deviation of 1.3 meV, which is four spacings of the lower half of the modes. The modes have Bose–Einstein statistics, and the structure is frozen at every temperature. Anharmonicity, the long free paths of sound waves, any electrons' heat and a film's interfaces are left out.", "known_error": "It usually reads low, and it failed its check on films. For about 55 bulk oxide glasses at room temperature, it gave a median 0.8 of the measured value, and 0.65 to 1.1 for eight in ten. About a quarter of those were measured as diffusivities, which we multiplied by our own heat capacities. For 19 oxide and nitride films the median was 0.8 too, but that range was 0.5 to 1.6, and it predicted the changes between one laboratory's films no better than assuming none. In–Zn and In–Ga–Zn oxides read 0.45 to 0.75, and no oxide of Hf or Zr could be checked. Other temperatures are nearly unchecked, and the cold values can be much lower still, as Si₃N₄'s was at 100 K.", "at_300_k_w_per_m_k": 0.673, "along_x_y_and_z_at_300_k_w_per_m_k": [0.644, 0.642, 0.734], "by_temperature_w_per_m_k": {"100 K": 0.367, "150 K": 0.488, "200 K": 0.572, "250 K": 0.631, "300 K": 0.673, "400 K": 0.728, "500 K": 0.76, "600 K": 0.78}}, "dielectric_response": {"method": "Perturbation theory in r²SCAN+rVV10 by our DFT code, on a shifted 2×2×2 mesh, with the ions' part from the harmonic modes at Γ. One soft mode can dominate that part in a cell.", "known_error": "These weren't themselves checked against measurements. In 356 oxide cells both constants were a median 2% above those of a method in VASP, whose static constant erred by about 25% against measured oxides. That one was 1.6 to 1.8 times too high for five of nine films with much La or Zr, and only 0.4 to 0.6 of the four highest measured constants, those of Nb₂O₅, SrTa₂O₆, LaLuO₃ and a bismuth borate.", "electronic_dielectric_constant": 3.33, "static_dielectric_constant": 12.0, "mean_born_charges_e": {"Al": 2.9, "O": -1.88, "Si": 3.41, "Sn": 3.92}}, "run_times": ["r²SCAN+rVV10 relaxation, perturbation theory with a field and Allen–Feldman sums in our DFT code (102 atoms): 540 s on 16 vCPUs (AMD EPYC)."]}